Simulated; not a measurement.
{"formula": "NaBaP3O9", "space_group": "P2_12_12_1", "property": "relaxed structure and ground state", "method": {"name": "B3LYP", "program": "dft", "in_general": "The crystal is relaxed with density functional theory in a plane-wave PAW code, using B3LYP, a hybrid functional that was fitted to molecules, with a fifth of exact exchange, with spin. DFT starts from a learned potential's guess (PET-MAD or PET-OMat) where that lies near the starting structure, and from the starting structure too where the guess goes far. A few collinear magnetic orders are tried wherever a moment survives, and the relaxation keeps the starting symmetry unless such an order lowers it. All this is at 0 K, for perfectly ordered crystals, without zero-point energy, spin–orbit coupling, a Hubbard U or long-range dispersion forces. Here r²SCAN relaxes each crystal first and searches its magnetic orders. B3LYP then relaxes it again on a coarser k-mesh, and its energy is corrected to the usual mesh by the change that r²SCAN shows between the two. In HSE06, where we tested it, that leaves an error of about 2 meV per atom in an insulator, and up to 20 in a metal. Where both functionals give a crystal no moments and a gap of over 0.15 eV, and r²SCAN shows that the coarser mesh displaces its structure, that is corrected in the same way."}, "structure": {"cell": {"a": 5.913, "b": 11.26, "c": 12.46}, "sites": [["Na", "4a", 0.0989, 0.0245, 0.3633], ["Ba", "4a", 0.0987, 0.3941, 0.4187], ["P", "4a", 0.0873, 0.296, 0.686], ["P", "4a", 0.1061, 0.6493, 0.6454], ["P", "4a", 0.1115, 0.9095, 0.6289], ["O", "4a", 0.0053, 0.0625, 0.9266], ["O", "4a", 0.0096, 0.989, 0.5466], ["O", "4a", 0.0761, 0.1791, 0.7592], ["O", "4a", 0.0761, 0.3975, 0.7762], ["O", "4a", 0.1185, 0.7759, 0.5846], ["O", "4a", 0.1172, 0.8013, 0.8851], ["O", "4a", 0.1688, 0.0557, 0.1777], ["O", "4a", 0.1733, 0.3794, 0.1966], ["O", "4a", 0.19, 0.6981, 0.1304]], "relaxed_in": "B3LYP", "starting_structure": "a measured one from the Crystallography Open Database", "before_relaxation": {"space_group": "P2_12_12_1", "cell": {"a": 5.785, "b": 11.055, "c": 12.278}, "sites": [["Na", "4a", 0.1016, 0.0236, 0.3643], ["Ba", "4a", 0.0985, 0.392, 0.4193], ["P", "4a", 0.0905, 0.2992, 0.6863], ["P", "4a", 0.1043, 0.6526, 0.6424], ["P", "4a", 0.1152, 0.9134, 0.629], ["O", "4a", 0.0069, 0.0623, 0.9303], ["O", "4a", 0.0216, 0.9992, 0.5478], ["O", "4a", 0.0799, 0.1804, 0.7622], ["O", "4a", 0.085, 0.4043, 0.7769], ["O", "4a", 0.1114, 0.7794, 0.5791], ["O", "4a", 0.1168, 0.8027, 0.8846], ["O", "4a", 0.1548, 0.0595, 0.1807], ["O", "4a", 0.1622, 0.3703, 0.1937], ["O", "4a", 0.18, 0.6929, 0.1306]]}}, "values": {"volume_Å3_per_atom": 14.81, "density_g_per_cm3": 3.18, "formation_energy_eV_per_atom": -2.592, "band_gap_eV": 7.51, "least_direct_gap_eV": 7.51, "magnetic_order": "none"}, "measured": ["Measured at an unlisted temperature: a = 5.785 Å, b = 11.055 Å and c = 12.278 Å (Martin and Mitschler, Acta Crystallographica B 28, 2348, 1972; COD 2107409). The relaxed volume is 5.7% larger. In the measured cell, the relaxed fractional coordinates put every atom within 0.14 Å of its measured place."], "notes_on_the_results": {"notes": ["Relaxed NaBaP₃O₉: space group P2_12_12_1, 56 atoms in the primitive cell, 14.81 Å³ per atom, 3.18 g/cm³", "Neighbours: Na has 6 O at 2.37 to 2.66 Å. Ba has 8 O at 2.69 to 3.10 Å [1 more O at 3.51 Å]. P1, P2 and P3 have 4 O at 1.48 to 1.64 Å. O1, O2, O7 and O8 have 1 P at 1.48 to 1.49 Å, 1 Na at 2.37 to 2.66 Å and 1 Ba at 2.69 to 2.81 Å. O3, O4 and O5 have 2 P at 1.60 to 1.64 Å (127 to 132° apart). O6 and O9 have 1 P at 1.49 to 1.50 Å, 1 Na at 2.60 Å and 2 Ba at 2.80 to 3.10 Å. The shortest Na–Ba distance is 3.98 Å.", "Formation energy: −2.592 eV per atom, from bcc Na (space group Im-3m), bcc Ba (space group Im-3m), black P (space group Cmce; measured enthalpies usually start from red P or else from white P, which lies higher) and O₂ molecules.", "Magnetism: no moments.", "r²SCAN had relaxed the crystal to 14.08 Å³ per atom.", "Band gap (B3LYP): 7.51 eV, direct, at Γ. The valence bands are as high at a point near k = (0.29, 0.39, 0), to within 0.01 eV. On this structure r²SCAN's gap is 6.10 eV, and direct. Here k is in the reciprocal axes of the conventional cell."]}, "run_times": {"this_calculation": ["The learned potential PET-MAD, first guess at the structure, which DFT may not use (56 atoms): 19 s on 4 vCPUs (AMD EPYC).", "r²SCAN single point, 3 runs (56 atoms): from 25 s (12 k-points, spin-polarised) to 38 s (60 k-points) on 16 vCPUs (AMD EPYC), summing to 89 s.", "r²SCAN single point (56 atoms, 4 k-points): 21 s on 4 vCPUs (Intel Xeon).", "r²SCAN relaxation (56 atoms, 12 k-points, 7 steps): 28 s on 16 vCPUs (AMD EPYC).", "B3LYP relaxation (56 atoms, 4 k-points, 8 steps): 1.7 min on 16 vCPUs (AMD EPYC).", "r²SCAN single point with band energies, 2 runs (56 atoms, 12 k-points): 26 s (bands at 15 k-points) and 64 s (bands at 51 k-points) on 16 vCPUs (AMD EPYC).", "B3LYP single point with band energies (56 atoms, 8 k-points, bands at 1 k-point): 87 s on 32 vCPUs (Intel Xeon).", "Together these used 2.2 vCPU-hours."]}}